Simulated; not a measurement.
{"formula": "NbV4Cr5", "space_group": "P4/mmm", "property": "plasma frequency and Fermi velocity", "method": {"name": "r²SCAN", "program": "The DFT code and BoltzTraP2 26.3.1", "known_error": "In our tests on 28 metals, its plasma frequencies missed the measured ones by 13% in the median and were mostly too high, most of all in the magnets Fe and FeSn, at 1.7 and 2.6 times the measured."}, "notes": ["BoltzTraP2 interpolated the bands from 3472 irreducible k-points. The sums over the Fermi surface are at 300 K, without spin–orbit coupling. The plasma frequency is Drude's, unscreened. All electrons are taken to have one mean free path λ, which isn't calculated. Correlations that make electrons heavier are left out.", "These are the figures of the magnetic order that is given, and can change much with that order.", "The remaining notes are on the crystal's structure and ground state.", "r²SCAN puts the magnetic metals Cr, Fe and Co too low in energy beside many of their compounds, so one that has been made can seem unstable, most of all where that element is among its competing phases.", "r²SCAN can give a metal moments that are too large, or that the real one lacks, and can choose the wrong order."], "caution": "The crystal's structure or ground state is in some doubt; see the notes after the results.", "values": {"plasma_frequency_eV": 4.81, "rms_fermi_velocity_1e5_m_per_s": 3.48, "resistivity_times_mean_free_path_1e-16_ohm_m2": 8.03, "lowest_plasma_frequency_eV": 2.66, "highest_plasma_frequency_eV": 5.58, "resistivity_times_mean_free_path_along_best_axis_1e-16_ohm_m2": 5.92, "resistivity_times_mean_free_path_along_worst_axis_1e-16_ohm_m2": 28.2}, "structure": {"cell": {"a": 2.983, "c": 14.936}, "sites": [["Nb", "1a", 0, 0, 0], ["V", "2g", 0, 0, 0.2058], ["V", "2g", 0, 0, 0.4028], ["Cr", "1d", 0.5, 0.5, 0.5], ["Cr", "2h", 0.5, 0.5, 0.1097], ["Cr", "2h", 0.5, 0.5, 0.3042]], "relaxed_in": "r²SCAN", "starting_structure": "a calculated one from the Alexandria database"}, "ground_state": {"method": "r²SCAN", "program": "dft", "energy_above_hull_meV_per_atom": 84, "magnetic_order": "antiferromagnetic", "kind_of_order_is_decided_in_this_method": false}, "notes_on_the_results": {"notes": ["The plasma frequency is 5.58 eV in the ab plane and 2.66 along c, with a root mean square of 4.81. On their own k-mesh, these sums have 0.97 states per eV and atom at the Fermi level.", "The resistivity times λ is 5.92 × 10⁻¹⁶ Ω m² in the ab plane and 28.2 along c, with a harmonic mean of 8.03.", "The remaining notes are on the crystal's structure and ground state.", "The magnetic order is undecided, since the lowest states are too close to rank with confidence."]}, "run_times": {"this_property": ["r²SCAN single point with band energies, 24 runs (20 atoms, 338 k-points, spin-polarised): from 59 s (bands at 45 k-points) to 3.7 min (bands at 348 k-points) on 16 vCPUs, summing to 62 min.", "BoltzTraP2, band interpolation and Boltzmann transport, 5 runs (20 atoms, 36 bands): from 5 s (45 irreducible k-points) to 25 s (1,411 irreducible k-points) on 4 vCPUs (AMD EPYC), summing to 50 s.", "BoltzTraP2, band interpolation and Boltzmann transport (20 atoms, 36 bands, 3,472 irreducible k-points): 2.0 min on 32 vCPUs (AMD EPYC).", "Together these used 18 vCPU-hours."]}}